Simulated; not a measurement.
{"formula": "K2Cr2SiSe6", "space_group": "C2/m", "property": "relaxed structure and formation energy", "method": {"name": "r²SCAN+rVV10", "program": "dft"}, "notes": ["A learned potential took the relaxation's first steps, and DFT finished it. No distortion of lower symmetry was looked for, except any that an order of spins or orbitals brings, so the crystal may be unstable against one.", "The hull is built from a list of measured and predicted phases of these elements, in the same method. Most of those were relaxed by a learned potential and then loosely by DFT, which in a few left the potential's cell as it was.", "In our tests the cohesive energies of 22 transition metals missed by 0.4 eV per atom on average, and a compound carries its elements' errors in proportion.", "A label such as Se1 counts that element's sites, in the structure's order.", "Our list of phases has no other structure of this formula, so none was compared.", "Its gap is called direct or indirect in the zone of the magnetic cell, which is twice as large as the crystal's primitive cell and folds its bands.", "Without a U, the gap in r²SCAN+rVV10 of a compound with moments on an open d shell can be several times too narrow.", "r²SCAN+rVV10 can choose the wrong magnetic order, or give one to a crystal that really has none."], "caution": "Some of these results are doubtful; see the notes after them.", "structure": {"cell": {"a": 6.328, "b": 11.041, "c": 7.97, "beta": 106.43}, "sites": [["K", "4g", 0, 0.1698, 0], ["Cr", "4h", 0, 0.3315, 0.5], ["Si", "2c", 0, 0, 0.5], ["Se", "4i", 0.263, 0, 0.3232], ["Se", "8j", 0.2267, 0.1608, 0.6799]], "relaxed_in": "r²SCAN+rVV10", "before_relaxation": {"source": "a calculated one from the Alexandria database", "space_group": "C2/m", "cell": {"a": 6.418, "b": 11.154, "c": 8.078, "beta": 106.05}, "sites": [["K", "4g", 0, 0.1695, 0], ["Cr", "4h", 0, 0.3322, 0.5], ["Si", "2c", 0, 0, 0.5], ["Se", "4i", 0.2645, 0, 0.3258], ["Se", "8j", 0.2246, 0.1622, 0.6755]]}}, "values": {"formation_energy_eV_per_atom": -0.962, "energy_above_hull_meV_per_atom": 47, "cohesive_energy_eV_per_atom": 3.72, "band_gap_eV": 1.55, "gap_is_direct": false, "least_direct_gap_eV": 1.71, "density_g_per_cm3": 4.25, "volume_Å3_per_atom": 24.28, "magnetic_order": "antiferromagnetic", "kind_of_order_is_decided_in_this_method": true, "net_moment_μB_per_formula_unit": 0.0, "dimensions_of_bonding": 3, "is_polar": false, "nearest_neighbours_Å": {"Si–Se": 2.47, "Cr–Se": 2.54, "K–Se": 3.24}, "neighbours": {"K": "6 Se (4 at 3.24 and 2 at 3.26 Å)", "Cr": "6 Se (2 at 2.54 and 4 at 2.55 Å) [CrSe₆ octahedron, angles 84 to 95°]", "Si": "6 Se at 2.47 Å [SiSe₆ octahedron]", "Se1": "1 Si at 2.47 Å, 2 Cr at 2.55 Å and 2 K at 3.24 Å", "Se2": "1 Si at 2.47 Å, 2 Cr at 2.54 and 2.55 Å and 2 K at 3.24 and 3.26 Å"}, "shortest_distances_of_other_pairs_Å": {"K–K": 3.63, "Cr–Cr": 3.64, "Cr–Si": 3.66}, "lowest_mixture_of_other_formulas": [{"formula": "KCr5Se8", "space_group": "C2/m", "share_of_atoms": 0.509, "formation_energy_eV_per_atom": -0.95, "structure_is_from": "the Materials Project"}, {"formula": "K2SiSe3", "space_group": "P-1", "share_of_atoms": 0.327, "formation_energy_eV_per_atom": -1.129, "structure_is_by_analogy": true}, {"formula": "K2Si2Se5", "space_group": "P2_1/c", "share_of_atoms": 0.164, "formation_energy_eV_per_atom": -0.95, "structure_is_by_analogy": true}], "energy_above_that_mixture_meV_per_atom": 47}, "notes_on_the_results": {"notes": ["Through its 6 Se, Cr shares edges with 3 Cr and 3 Si. Through its 6 Se, Si shares edges with 6 Cr. That count leaves out K.", "The formation energy is relative to bcc K, antiferromagnetic bcc Cr, diamond Si and trigonal Se.", "In its magnetic order, a distortion strains the crystal by up to 0.4% and shifts atoms by up to 0.02 Å, which is averaged out in the structure that is given."], "on_the_method": {"known_error": "On compounds with a large volume per atom in our tests, it missed measured formation enthalpies by 0.06 eV per atom and volumes by 1.7% on average. Its competing phases and elements may have used any of our builds. Put on one zero, their energies agreed within 0.13 meV per atom in nine of ten, but about one magnetic run in fifty ended in another state."}}, "run_times": {"relaxation_and_ground_state": ["The learned potential PET-OMat, first guess at the structure, which DFT may not use (11 atoms): 13 s on 4 vCPUs (Intel Xeon).", "r²SCAN+rVV10 single point, 5 runs (11 atoms): from 12 s (48 k-points, light settings) to 46 s (40 k-points, spin-polarised) on 4 vCPUs (Intel Xeon), summing to 1.7 min.", "r²SCAN+rVV10 single point, 12 runs (spin-polarised): from 8 s (11 atoms, 180 k-points) to 59 s (22 atoms, 90 k-points) on 16 vCPUs, summing to 4.2 min.", "r²SCAN+rVV10 relaxation, 2 runs (spin-polarised, 5 steps): 9 s (11 atoms, 80 k-points) and 33 s (22 atoms, 18 k-points) on 16 vCPUs.", "r²SCAN+rVV10 single point with band energies, 2 runs (22 atoms, 90 k-points, spin-polarised): 67 s (bands at 43 k-points) and 2.6 min (bands at 110 k-points) on 16 vCPUs (Intel Xeon).", "Together these used 2.4 vCPU-hours."]}}